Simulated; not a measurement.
{"kind": "a ferroelectric domain wall's energy and its barrier to moving", "material": "Hf₀.₅Zr₀.₅O₂ (ordered, in planes that alternate along c)", "phase": "the polar orthorhombic phase (Pca2₁), with its long axis a, its polar and spacer layers of oxygen stacked along b, and its polar axis c. Its non-polar parent is taken as the cubic fluorite", "condition": "a bulk crystal strained across its polar axis, by +2% in both directions, with c relaxed, as in a film", "wall": "180° wall on (010), with the tetragonal pattern kept and the polar layers shifted by half a cell", "domains": "B is A under the operation (a,−b,−c) about a cation's site of the cubic fluorite. The tetragonal pattern is the oxygen columns' alternating shift along a.", "route": "As the wall moves, each oxygen stays within its own tetrahedron of cations.", "method": "Plane-wave PAW DFT at 0 K, with no applied field and no zero-point energy, in our DFT code, whose builds are named with the runs below. The main method is r²SCAN+rVV10, on whose forces the structures were relaxed. The periodic cell has 132 sites and two walls, and is 57 Å long. Its first two vectors are the single domain's, and its third was free, under that domain's own stress, so that the energies are enthalpies. The two domains were joined at a plane and relaxed, from 1 start. The learned potential PET-MAD then relaxed 15 shaken or shifted copies of one wall, and DFT tried 2 of the other forms that it found. The step is a climbing elastic band of 7 images, on which one wall moves by 5.14 Å to its next like place, everywhere at once. PET-MAD relaxed 6 starting paths, and DFT 2 of them, with steps that the potential proposed. For those starts and steps, a rough term for long-range electric fields was added to the potential. All that was done again in r²SCAN and PBEsol, each from its own relaxed crystal. The values in LDA and HSE06 are single points on the main method's structures, stretched to each one's own lattice, which tend to agree better than separate relaxations would. Our DFT code's energies are on a 4×4×1 k-mesh through Γ, where the relaxations had it shifted, at a cutoff of 540 eV (510 in HSE06). Its search for lower electronic states was on for each of those points, which were closed shells, without spin. A real wall moves far more easily, by small nuclei and with the help of heat.", "numerical_checks": "In a few early wurtzites and PbTiO₃, VASP's wall energies and barriers on the same structures lay within 3% of these. In 19 walls a search three times as wide changed no energy by over 0.1%, and lowered no barrier by over 3.4 mJ/m² (7%). In short cells of 17 wurtzites and PbTiO₃ the RPA's wall energies lay 3 to 14% over r²SCAN's, and its barriers within 9%. In AgI, CuI and CuBr its energies were 25 to 290% higher, and its barriers up to 41%. In nine fluorites its energies lay within 3%, but for the Pbca wall's, which were about 10 mJ/m² (35 to 71%) lower, and its barriers were up to 54% higher. In longer cells GaN's values moved by under 1%, and the energy and barrier of PbTiO₃'s 90° wall by 1.5 and 11%.", "series": ["The 180° wall on (010), with the tetragonal pattern kept and the polar layers shifted by half a cell, moving so that each oxygen stays within its own tetrahedron of cations, in bulk Hf₀.₅Zr₀.₅O₂ (ordered, in planes that alternate along c) that is strained across its polar axis, changing the biaxial strain"], "lab_check": "No measured wall energy, barrier or binding energy was found for HfO₂ or ZrO₂, so these values are unchecked. Of the first twelve 180° walls calculated in Hf₀.₅Zr₀.₅O₂, the main method's lowest is the one that is locally Pbca, which is the one that has been imaged (PMC8814215). That is a weak test, since earlier calculations agree. A preprint's line scans find more La at two of HfO₂'s walls than in the domains (arXiv:2603.15041), and our mark, set beforehand, was that La paired with a vacancy binds by over 0.05 eV at more than half of the walls. It does so at four of the six that were calculated, one of them by only 0.07 eV, and the other two give no binding, since the vacancy hops. That too is weak, as it tests only a sign, and our rule for telling a hop was settled after those runs.", "wall_energy_mJ_per_m2": {"r²SCAN+rVV10": 267.9, "r²SCAN": 222.1, "PBEsol": 259.0, "LDA": 307.9, "HSE06": 223.7}, "barrier_to_one_step_mJ_per_m2": {"r²SCAN+rVV10": 16.4, "r²SCAN": 13.6, "PBEsol": 15.4, "LDA": 41.5}, "frame": "The wall lies in the xy plane, with the domain A above it and B below, and a step moves it upwards, so that B grows. From the non-polar parent, A's cations are shifted against its anions towards +x, and B's towards −x, and at a 90° wall both towards +z as well. A row is a line of atoms along x.", "in_r²SCAN+rVV10": {"single_domain": {"lattice_Å": {"a": 5.356, "b": 5.14, "c": 5.005}, "tensile_stress_GPa": {"a": 8.1, "b": 8.8, "c": 0.0}, "change_of_polarisation_as_the_wall_passes_by_Berry_phases_µC_per_cm2": 92.3}, "expansion_across_the_wall_pm": 9, "offset_of_A's_cation_lattice_from_B's_along_x_and_y_pm": [-8, 0], "rows_across_the_wall": {"columns": "element, height above the wall (Å), shift along x (Å) from the middle of its four cations in the cubic parent", "rows": ["O -9.0 0.522", "O -9.0 0.525", "O -6.4 -0.003", "O -6.4 0.001", "O -3.9 0.440", "O -3.9 0.469", "O -1.3 -0.013", "O -1.3 -0.066", "O 1.3 0.014", "O 1.3 0.066", "O 3.9 -0.440", "O 3.9 -0.469", "O 6.4 0.003", "O 6.4 -0.001", "O 9.0 -0.523", "O 9.0 -0.527"]}, "bonds_and_charges": {"about": "An ion's neighbours are the counter-ions within 1.27 times the mean of its three shortest bonds.", "in_a_domain": {"Hf": {"ions_by_number_of_neighbours": {"7": 2}, "shortest_mean_longest_bond_Å": [2.05, 2.164, 2.309], "least_and_most_Bader_charge": [2.73, 2.73]}, "Zr": {"ions_by_number_of_neighbours": {"7": 2}, "shortest_mean_longest_bond_Å": [2.047, 2.18, 2.319], "least_and_most_Bader_charge": [2.69, 2.7]}, "O": {"least_and_most_Bader_charge": [-1.36, -1.34]}}, "within_2.9_Å_of_the_wall": {"Hf": {"ions_by_number_of_neighbours": {"7": 2, "8": 1}, "shortest_mean_longest_bond_Å": [2.042, 2.206, 2.52], "least_and_most_Bader_charge": [2.73, 2.73]}, "Zr": {"ions_by_number_of_neighbours": {"7": 2, "8": 1}, "shortest_mean_longest_bond_Å": [2.047, 2.216, 2.485], "least_and_most_Bader_charge": [2.69, 2.7]}, "O": {"least_and_most_Bader_charge": [-1.37, -1.35]}}, "the_same_at_the_top_of_the_step": {"O": {"least_and_most_Bader_charge": [-1.37, -1.34]}, "Hf": {"ions_by_number_of_neighbours": {"6": 1, "7": 1}, "shortest_mean_longest_bond_Å": [2.04, 2.145, 2.397], "least_and_most_Bader_charge": [2.73, 2.73]}, "Zr": {"ions_by_number_of_neighbours": {"6": 1, "7": 1}, "shortest_mean_longest_bond_Å": [2.031, 2.163, 2.422], "least_and_most_Bader_charge": [2.7, 2.7]}}}, "step": {"wall's_area_in_the_cell_Å2": 26.8, "images'_energies_meV": [0, 6, 18, 27, 25, 21, 27, 16, 0], "share_of_the_step's_dipole_by_formal_charges": [0.0, 0.07, 0.15, 0.27, 0.38, 0.53, 0.7, 0.86, 1.0], "furthest_move": "O, by 0.67 Å", "order": "The cell's 4 moving rows go partly out of step.", "field_that_would_tilt_every_image_below_the_start_to_first_order_MV_per_cm": 1.5}}, "in_r²SCAN": {"lattice_Å": {"a": 5.371, "b": 5.152, "c": 5.024}, "tensile_stress_GPa": {"a": 7.4, "b": 8.6, "c": 0.0}, "change_of_polarisation_as_the_wall_passes_by_Berry_phases_µC_per_cm2": 86.3}, "in_PBEsol": {"lattice_Å": {"a": 5.347, "b": 5.134, "c": 4.996}, "tensile_stress_GPa": {"a": 7.8, "b": 8.5, "c": 0.0}, "change_of_polarisation_as_the_wall_passes_by_Berry_phases_µC_per_cm2": 93.8}, "band_edges": {"about": "On the k-mesh, with the potentials lined up in the middles of the domains.", "r²SCAN+rVV10": {"gap_of_a_single_domain_eV": 4.488, "gap_of_the_cell_with_walls_eV": 4.476, "shifts_of_its_valence_and_conduction_edges_eV": [0.02, 0.01]}, "HSE06": {"gap_of_a_single_domain_eV": 5.593, "gap_of_the_cell_with_walls_eV": 5.578, "shifts_of_its_valence_and_conduction_edges_eV": [0.03, 0.01]}}, "structure_in_r²SCAN+rVV10": {"about": "The atoms within 5.5 Å of the plane where the domains were joined, in Å.", "cell": [[5.005, 0.0, 0.0], [0.0, 5.356, 0.0], [0.0, -0.002, 56.709]], "atoms": ["Hf 0.038 0.153 -5.243", "Zr 2.543 2.526 -5.238", "O 1.749 0.745 -4.184", "O 4.254 1.875 -4.141", "O 1.774 3.413 -3.583", "O 4.286 4.575 -3.603", "Hf 0.078 2.824 -2.534", "Zr 2.581 -0.137 -2.534", "O 1.278 1.596 -1.342", "O 3.785 1.056 -1.292", "O 1.222 4.310 -1.250", "O 3.735 3.705 -1.250", "Hf 0.006 0.044 0.008", "Zr 2.509 2.595 0.007", "O 1.234 1.055 1.307", "O 3.740 1.595 1.356", "O 1.283 3.703 1.265", "O 3.796 4.309 1.265", "Hf -0.065 2.822 2.548", "Zr 2.436 -0.139 2.550", "O 0.764 1.874 4.156", "O 3.269 0.743 4.199", "O 0.731 4.573 3.618", "O 3.243 3.411 3.598", "Hf -0.026 0.152 5.258", "Zr 2.475 2.525 5.253"]}, "run_times": ["r²SCAN+rVV10 relaxation of the unit cell in our DFT code, with starts or steps proposed by the learned potential PET-MAD, and its Berry phases, 2 runs (12 atoms): 55 to 82 s each on 8 vCPUs (AMD EPYC).", "r²SCAN+rVV10 relaxations and elastic bands of a clean wall in our DFT code, with starts or steps proposed by the learned potential PET-MAD and a rough term for long-range fields (132 atoms): 7,824 s on 16 vCPUs (AMD EPYC).", "r²SCAN+rVV10 single points in our DFT code, with a search for lower electronic states (132 atoms): 936 s on 16 vCPUs (AMD EPYC).", "LDA relaxation of the unit cell in our DFT code, with starts or steps proposed by the learned potential PET-MAD, and its Berry phases, 2 runs (12 atoms): 55 to 66 s each on 8 vCPUs (AMD EPYC).", "LDA single points in our DFT code, with a search for lower electronic states (132 atoms): 233 s on 16 vCPUs (AMD EPYC).", "HSE06 relaxation of the unit cell in our DFT code, with starts or steps proposed by the learned potential PET-MAD, 2 runs (12 atoms): 60 to 121 s each on 8 vCPUs (AMD EPYC).", "HSE06 single points in our DFT code, with a search for lower electronic states (132 atoms): 136 s on one H200.", "r²SCAN relaxation of the unit cell in our DFT code, with starts or steps proposed by the learned potential PET-MAD, and its Berry phases, 2 runs (12 atoms): 61 to 93 s each on 8 vCPUs (AMD EPYC).", "r²SCAN relaxations and elastic bands of a clean wall in our DFT code, with starts or steps proposed by the learned potential PET-MAD and a rough term for long-range fields (132 atoms): 4,889 s on 16 vCPUs (AMD EPYC).", "r²SCAN single points in our DFT code, with a search for lower electronic states (132 atoms): 1,570 s on 16 vCPUs (AMD EPYC).", "PBEsol relaxation of the unit cell in our DFT code, with starts or steps proposed by the learned potential PET-MAD, and its Berry phases, 2 runs (12 atoms): 62 to 85 s each on 8 vCPUs (AMD EPYC, Intel Xeon).", "PBEsol relaxations and elastic bands of a clean wall in our DFT code, with starts or steps proposed by the learned potential PET-MAD and a rough term for long-range fields (132 atoms): 5,791 s on 16 vCPUs (AMD EPYC).", "PBEsol single points in our DFT code, with a search for lower electronic states (132 atoms): 211 s on 16 vCPUs (AMD EPYC)."]}